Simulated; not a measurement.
{"formula": "CsLuHgTe3", "space_group": "Cmcm", "property": "relaxed structure and formation energy", "method": {"name": "r²SCAN+rVV10", "program": "dft", "known_error": "On compounds with a large volume per atom in our tests, it missed measured formation enthalpies by 0.06 eV per atom and volumes by 1.7% on average. Its competing phases and elements may have used any of our builds. Put on one zero, their energies agreed within 0.13 meV per atom in nine of ten, but about one magnetic run in fifty ended in another state."}, "notes": ["A learned potential took the relaxation's first steps, and DFT finished it. No distortion of lower symmetry was looked for, except any that an order of spins or orbitals brings, so the crystal may be unstable against one.", "The values with spin–orbit coupling rest on a further run, with no atom moved. All the others leave it out.", "The hull is built from a list of measured and predicted phases of these elements, in the same method. Most of those were relaxed by a learned potential and then loosely by DFT, which in a few left the potential's cell as it was.", "A label such as Te1 counts that element's sites, in the structure's order.", "Our list of phases has no other structure of this formula, so none was compared.", "The gap in r²SCAN+rVV10 is typically 20 to 30% too narrow, by our tests.", "With spin–orbit coupling a gap in r²SCAN+rVV10 is usually too narrow, so it needn't be nearer the real one than the gap without."], "values": {"formation_energy_eV_per_atom": -1.125, "energy_above_hull_meV_per_atom": 0, "cohesive_energy_eV_per_atom": 3.4, "band_gap_eV": 1.25, "gap_is_direct": true, "least_direct_gap_eV": 1.25, "density_g_per_cm3": 6.88, "volume_Å3_per_atom": 35.84, "magnetic_order": "none", "formation_energy_with_spin_orbit_eV_per_atom": -1.128, "band_gap_with_spin_orbit_eV": 1.03, "least_direct_gap_with_spin_orbit_eV": 1.03, "dimensions_of_bonding": 3, "is_polar": false, "nearest_neighbours_Å": {"Hg–Te": 2.77, "Lu–Te": 3.06, "Cs–Te": 3.84}, "neighbours": {"Cs": "8 Te (2 at 3.84, 4 at 3.91 and 2 at 3.98 Å)", "Lu": "6 Te (4 at 3.06 and 2 at 3.10 Å) [LuTe₆ octahedron, angles 85 to 95°]", "Hg": "4 Te (2 at 2.77 and 2 at 2.88 Å) [HgTe₄ tetrahedron, angles 100 to 125°]", "Te1": "2 Hg at 2.88 Å, 2 Lu at 3.10 Å and 2 Cs at 3.84 Å", "Te2": "1 Hg at 2.77 Å, 2 Lu at 3.06 Å and 3 Cs (2 at 3.91 and 1 at 3.98 Å)"}, "shortest_distances_of_other_pairs_Å": {"Lu–Hg": 3.74}, "lowest_mixture_of_other_formulas": [{"formula": "Cs2Hg6Te7", "space_group": "P4_2nm", "share_of_atoms": 0.417, "formation_energy_eV_per_atom": -0.444, "structure_is_by_analogy": true}, {"formula": "CsLuTe2", "space_group": "P6_3/mmc", "share_of_atoms": 0.333, "formation_energy_eV_per_atom": -1.578, "structure_is_by_analogy": true}, {"formula": "CsLu3Te5", "space_group": "Pnma", "share_of_atoms": 0.25, "formation_energy_eV_per_atom": -1.582, "structure_is_by_analogy": true}], "energy_above_that_mixture_meV_per_atom": -19}, "structure": {"cell": {"a": 4.421, "b": 16.711, "c": 11.642}, "sites": [["Cs", "4c", 0, 0.249, 0.25], ["Lu", "4a", 0, 0, 0], ["Hg", "4c", 0, 0.5473, 0.25], ["Te", "4c", 0, 0.9369, 0.25], ["Te", "8f", 0, 0.376, 0.5387]], "relaxed_in": "r²SCAN+rVV10", "before_relaxation": {"source": "a calculated one, made by putting other elements into a structure from the Materials Project or the Crystallography Open Database and relaxing it with the learned potential PET-OMat", "space_group": "Cmcm", "cell": {"a": 4.524, "b": 17.291, "c": 11.761}, "sites": [["Cs", "4c", 0, 0.2478, 0.25], ["Lu", "4a", 0, 0, 0], ["Hg", "4c", 0, 0.5449, 0.25], ["Te", "4c", 0, 0.9379, 0.25], ["Te", "8f", 0, 0.3808, 0.5378]]}}, "notes_on_the_results": {"notes": ["Through its 6 Te, Lu shares edges with 2 Lu and 4 Hg, and corners with 2 Lu (Lu–Te–Lu 140°). Through its 4 Te, Hg shares edges with 4 Lu, and corners with 2 Hg (Hg–Te–Hg 100°). That count leaves out Cs.", "The formation energy is relative to bcc Cs, hcp Lu (ferromagnetic in r²SCAN+rVV10, unlike the real metal; the moments lower that metal by about 25 meV per Lu atom), solid Hg and trigonal Te.", "The relaxed crystal is itself among the listed phases, one from our own calculations.", "No moments survive from a start with parallel spins.", "The band gap is direct, at Γ."]}, "run_times": {"relaxation_and_ground_state": ["The learned potential PET-MAD, first guess at the structure, which DFT may not use (12 atoms): 14 s on 4 vCPUs (AMD EPYC).", "r²SCAN+rVV10 single point, 2 runs (12 atoms): 16 s (20 k-points) and 26 s (24 k-points, spin-polarised) on 4 vCPUs (Intel Xeon 6975P-C).", "r²SCAN+rVV10 relaxation (12 atoms, 24 k-points, 7 steps): 28 s on 4 vCPUs (Intel Xeon 6975P-C).", "r²SCAN+rVV10 relaxation (12 atoms, 120 k-points, 3 steps): 23 s on 16 vCPUs (Intel Xeon).", "r²SCAN+rVV10 single point with band energies (12 atoms, 24 k-points, bands at 48 k-points): 8 s on 16 vCPUs (AMD EPYC).", "r²SCAN+rVV10 single point with band energies (12 atoms, 24 k-points, bands at 8 k-points): 18 s on 4 vCPUs (Intel Xeon Platinum 8488C).", "r²SCAN+rVV10+SOC single point with band energies (12 atoms, 20 k-points, bands at 7 k-points): 34 s on 4 vCPUs (Intel Xeon 6975P-C).", "r²SCAN+rVV10+SOC single point with band energies (12 atoms, 20 k-points, with a search for the band edges over many further k-points): 20 s on 16 vCPUs (AMD EPYC).", "Together these used 23 vCPU-minutes."]}}